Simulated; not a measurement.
{"formula": "GdAlCO", "space_group": "R-3m", "property": "electric field gradients and quadrupole couplings", "method": {"name": "r²SCAN", "program": "dft", "known_error": "In our tests on 74 crystals, none a known magnet or with a U, 83 quadrupole couplings lay typically 10% from the measured ones, but small ones can be far off, and in four salts with nearly degenerate d orbitals Fe's Mössbauer splittings were mostly 1.6 to 3 times too large."}, "notes": ["The gradients are for atoms at rest. Vzz is the tensor's principal value of largest size. A coupling is the size of eQVzz/h, for the isotope's tabulated quadrupole moment Q (Stone, IAEA, INDC(NDS)-0833, 2021). A site's number counts its element's sites in the structure's order.", "Spin–orbit coupling is left out, which can move the gradients at and beside Gd. In our tests it moved some heavy elements' by next to nothing, and Bi's in Bi₂Se₃ by over half.", "The gradient at Gd1 and Gd2 is less sure than the known error says: in our tests on three metals, Gd's was 0.4 to 1.6 times the measured one.", "The gradients are those of the magnetic state, whose order, uneven filling of the orbitals or slight distortion can give a site a gradient or an asymmetry that the structure's symmetry forbids. Where it makes a site's atoms differ, the largest is given. An NQR line leaves out the hyperfine field of that order, which would split it.", "The remaining notes are on the crystal's structure and ground state.", "r²SCAN can choose the wrong magnetic order, or give one to a crystal that really has none."], "caution": "The crystal's structure or ground state is in some doubt; see the notes after the results.", "structure": {"cell": {"a": 3.502, "c": 31.165}, "sites": [["Gd", "3a", 0, 0, 0], ["Gd", "3b", 0, 0, 0.5], ["Al", "6c", 0, 0, 0.2407], ["C", "6c", 0, 0, 0.1143], ["O", "6c", 0, 0, 0.2988]], "relaxed_in": "r²SCAN", "starting_structure": "a calculated one from the Open Quantum Materials Database"}, "values": {"sites": {"Gd1": {"Vzz_1e21_V_per_m2": 19.8, "asymmetry": 0.0, "isotope": "155Gd", "quadrupole_coupling_size_MHz": 608, "highest_NQR_line_MHz": 304}, "Gd2": {"Vzz_1e21_V_per_m2": -2.96, "asymmetry": 0.0, "isotope": "155Gd", "quadrupole_coupling_size_MHz": 90.8, "highest_NQR_line_MHz": 45.4}, "Al": {"Vzz_1e21_V_per_m2": 0.21, "asymmetry": 0.0, "Vzz_axis": "along c (towards a neighbouring O)", "isotope": "27Al", "quadrupole_coupling_size_MHz": 0.732, "highest_NQR_line_MHz": 0.22}, "C": {"Vzz_1e21_V_per_m2": -0.48, "asymmetry": 0.0}, "O": {"Vzz_1e21_V_per_m2": 1.98, "asymmetry": 0.0, "isotope": "17O", "quadrupole_coupling_size_MHz": 1.22, "highest_NQR_line_MHz": 0.367}}}, "ground_state": {"method": "r²SCAN", "program": "dft", "energy_above_hull_meV_per_atom": 32, "magnetic_order": "ferrimagnetic"}, "notes_on_the_results": {"notes": ["By Löwdin's projections, Al's p orbital along the axis of Vzz holds 0.48 electrons, and the two across it 0.54 each on average. These counts move charge from anions to cations, so they compare only between sites with like neighbours, and to about 0.03 electron. In our tests an imbalance of under 0.2 electron followed the gradient poorly.", "The remaining notes are on the crystal's structure and ground state.", "In r²SCAN, a gap as narrow as this crystal's is often half the real one, or less."]}, "run_times": {"this_property": ["r²SCAN single point with electric field gradients (32 atoms, 90 k-points, spin-polarised): 2.4 min on 16 vCPUs (Intel Xeon).", "r²SCAN single point (32 atoms, 90 k-points, spin-polarised): 3.5 min on 16 vCPUs (Intel Xeon).", "Together these used 93 vCPU-minutes."]}}